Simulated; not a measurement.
{"formula": "Rb2SeO3", "space_group": "P321", "property": "band gap", "method": {"name": "HSE06, without phonons or spin–orbit coupling, but for the values that name the coupling", "program": "dft", "known_error": "In our tests on crystals other than halides to which it gave 4 to 6 eV, HSE06 missed 14 measured band gaps by 0.4 eV on average, nearly always too narrow, and 28 edges of absorption by as much, either way."}, "notes": ["HSE06's band edges were sought on its k-mesh, at points where the ground state's bands lie at or near their edges, and where its own levels pointed to a narrower gap. So a place that symmetry doesn't fix is usually taken from those bands, and is only rough.", "Coordinates of k are in the reciprocal axes of the conventional cell."], "values": {"band_gap_eV": 5.66, "gap_type": "indirect", "valence_top_at": "A", "conduction_bottom_at": "K", "least_direct_gap_eV": 5.88, "least_direct_gap_at": "near k = (0.36, 0.28, 0)", "band_gap_with_spin_orbit_eV": 5.66}, "structure": {"cell": {"a": 6.361, "c": 7.404}, "sites": [["Rb", "1a", 0, 0, 0], ["Rb", "1b", 0, 0, 0.5], ["Rb", "2d", "1/3", "2/3", 0.1474], ["Se", "2d", "1/3", "2/3", 0.6713], ["O", "6g", 0.1649, 0.3908, 0.7693]], "relaxed_in": "r²SCAN", "starting_structure": "a calculated one from the Open Quantum Materials Database"}, "ground_state": {"method": "r²SCAN", "program": "dft", "energy_above_hull_meV_per_atom": 0, "band_gap_eV": 4.74, "magnetic_order": "none"}, "notes_on_the_results": {"notes": ["Spin–orbit coupling doesn't change the gap in r²SCAN on this structure, and so is taken not to change HSE06's."]}, "run_times": {"this_property": ["HSE06 single point with band energies (12 atoms, 18 k-points, bands at 3 k-points): 27 s on 16 vCPUs (Intel Xeon).", "r²SCAN+SOC single point with band energies (12 atoms, 36 k-points, with a search for the band edges over many further k-points): 14 s on 16 vCPUs (AMD EPYC).", "Together these used 11 vCPU-minutes.", "Of these, the runs added for a study of the band edges with spin–orbit coupling (methods run: r²SCAN+SOC) used 3.7 vCPU-minutes.", "A calculation may also rest on runs that weren't added for it."]}}